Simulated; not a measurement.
{"formula": "CaWO4", "space_group": "I4_1/amd", "property": "dielectric response", "method": {"name": "r²SCAN perturbation theory, at 0 K", "program": "dft", "known_error": "In our tests against measurements, in r²SCAN, electronic permittivities under 5, in transition metals' compounds, were typically 10% off (4 crystals), and static ones under 20 were 4% off (85, mostly measured at room temperature)."}, "notes": ["The indices and the reflectance, at normal incidence, hold well below the gap and above the vibrations, and the polarisability is by Clausius and Mossotti's relation. A single permittivity is a mean over directions, and the single index and the reflectance follow from the mean electronic permittivity. The principal indices are listed lowest first, and the birefringence is their spread.", "Tensors have x along a and y in the plane of a and b, and a Born tensor is that of the atom at its site's listed position, with a row for each direction of the field.", "The listed frequencies are harmonic, at Γ and transverse, with each degenerate set given once. Stability away from Γ wasn't calculated.", "The values leave out spin–orbit coupling.", "The remaining notes are on the crystal's structure and ground state.", "In a wide-gap oxide of Ti, V, Nb, Ta, Mo or W, the gap in r²SCAN is typically 0 to 15% below the measured edge of absorption, by our tests."], "caution": "The crystal's structure or ground state is in some doubt; see the notes after the results.", "structure": {"origin_choice": 2, "cell": {"a": 7.367, "c": 6.648}, "sites": [["Ca", "4a", 0, 0.75, 0.125], ["W", "4b", 0, 0.25, 0.375], ["O", "16h", 0, 0.06, 0.2103]], "relaxed_in": "r²SCAN", "starting_structure": "a guess, made by putting other elements into a known structure and scaling its cell"}, "values": {"static_permittivity": 7.84, "electronic_permittivity": 3.1, "ionic_permittivity": 4.74, "refractive_index": 1.76, "principal_refractive_indices": [1.737, 1.737, 1.806], "birefringence": 0.069, "reflectance_below_the_gap": 0.076, "electronic_polarisability_Å3_per_formula_unit": 8.86, "static_permittivity_tensor": [[6.27, 0, 0], [0, 6.27, 0], [0, 0, 11.0]], "electronic_permittivity_tensor": [[3.02, 0, 0], [0, 3.02, 0], [0, 0, 3.26]], "born_charges_e": [{"site": "Ca", "mean": 2.79, "tensor": [[2.67, 0, 0], [0, 2.67, 0], [0, 0, 3.04]]}, {"site": "W", "mean": 3.65, "tensor": [[3.54, 0, 0], [0, 3.54, 0], [0, 0, 3.87]]}, {"site": "O", "mean": -1.61, "tensor": [[-0.76, 0, 0], [0, -2.35, -0.95], [0, -0.92, -1.73]]}], "infrared_active_frequencies_cm-1": [167, 180, 217, 271, 330, 842, 847], "permittivity_that_each_adds": [0.04, 2.34, 1.23, 0.45, 0.02, 0.44, 0.21], "other_optical_frequencies_cm-1": [72, 74, 87, 110, 156, 182, 238, 283, 327, 338, 344, 383, 393, 842, 871, 972, 979], "highest_polar_longitudinal_frequency_cm-1": 936}, "measured": ["Measured on CaWO4 (scheelite, I41/a): electronic permittivity 3.75 (along c).", "Measured on CaWO4 (I41/a): electronic permittivity 3.4 (in the basal plane).", "Measured on CaWO4 (scheelite, I41/a): highest zone-centre phonon 912 cm⁻¹ (single crystal, Raman, Ag mode).", "Measured on CaWO4 (I41/a): highest zone-centre phonon 910 cm⁻¹ (spontaneous Raman).", "Measured on CaWO4 (scheelite, I41/a): refractive index 1.92 (at 589 nm, mean index).", "Measured on CaWO4 (scheelite, I41/a): refractive index 1.9 (at 589 nm).", "Measured on CaWO4 (tetragonal, I41/a): refractive index 1.92 (anisotropic).", "Measured on CaWO4 (scheelite, I41/a): size of the birefringence 0.016 (at 589 nm, natural).", "Measured on CaWO4 (scheelite, I41/a): size of the birefringence 0.017 (at 589 nm).", "Measured on CaWO4 (I41/a): static permittivity 10 (ceramic, microwave frequency).", "Measured on CaWO4 (I41/a): static permittivity 10.7 (powder, microwave permittivity measurement)."], "ground_state": {"method": "r²SCAN", "program": "dft", "energy_above_hull_meV_per_atom": 55, "magnetic_order": "none"}, "notes_on_the_results": {"notes": ["Of the 4.74 that the ions add to the mean permittivity, 2.34 comes from the vibration at 180 cm⁻¹ (kinetic energy 73% Ca and 25% O), 1.23 from that at 217 cm⁻¹ (68% Ca and 23% O) and 0.45 from that at 271 cm⁻¹ (89% O). The polar vibrations' mean frequency, weighted by what each adds and taken over inverse squares, is 211 cm⁻¹.", "The lowest optical vibration's kinetic energy is 100% O, and the highest one's 100% O.", "The structure's symmetry forbids piezoelectricity.", "The remaining notes are on the crystal's structure and ground state.", "The crystal lies 55 meV per atom above another structure of this formula, a measured one (COD 9009627) in space group I4_1/a."]}, "run_times": {"this_property": ["r²SCAN DFPT Γ-point phonons, permittivity and Born charges with their ground state (12 atoms, 45 k-points, further k-points of its own for the field's response): 12 s on 16 vCPUs (AMD EPYC)."]}}